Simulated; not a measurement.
{"formula": "BaCa2Si3O9", "space_group": "P-1", "property": "point defect", "of": {"defect": "Al on Si's site", "site": ["Si", "2i", 0.3766, 0.4036, 0.7764]}, "method": {"name": "r²SCAN supercell at one k-point, searched from several starting structures in PBEsol, corrected for its size, and set against HSE06's band edges", "program": "VASP 6.6.1, with our DFT code for the band edges and the permittivity, and pydefect 0.10.1 for the correction", "known_error": "Twenty-four acceptors' levels were 0.26 eV from measured ones on average, and mostly too deep, and localised holes were up to 0.8 eV too deep; formation energies were 0.5 eV off for Schottky and Frenkel pairs, nearly all in halides, and a like calculation of neutral oxygen vacancies was 0.8 eV off."}, "notes": ["The remaining notes are on the crystal's structure and ground state.", "The gap in r²SCAN is typically 20 to 30% too narrow, by our tests."], "caution": "Some of these results are doubtful; see the notes after them.", "structure": {"cell": {"a": 6.693, "b": 6.759, "c": 9.622, "alpha": 88.28, "beta": 69.79, "gamma": 77.73}, "sites": [["Ba", "2i", 0.1691, 0.4515, 0.1514], ["Ca", "2i", 0.2261, 0.9379, 0.8277], ["Ca", "2i", 0.2749, 0.2208, 0.4891], ["Si", "2i", 0.2306, 0.7351, 0.4809], ["Si", "2i", 0.2917, 0.9413, 0.1951], ["Si", "2i", 0.3766, 0.4036, 0.7764], ["O", "2i", 0.0385, 0.6407, 0.5866], ["O", "2i", 0.138, 0.8618, 0.3548], ["O", "2i", 0.1534, 0.0087, 0.0892], ["O", "2i", 0.2275, 0.601, 0.8755], ["O", "2i", 0.2337, 0.2669, 0.7366], ["O", "2i", 0.337, 0.8729, 0.5557], ["O", "2i", 0.4001, 0.1134, 0.2328], ["O", "2i", 0.4252, 0.5454, 0.3722], ["O", "2i", 0.4826, 0.7298, 0.1242]], "relaxed_in": "r²SCAN", "starting_structure": "a measured one from the Crystallography Open Database"}, "values": {"host_band_gap_eV": 6.51, "stable_charges": [0, -1], "further_charges_may_be_stable": true, "transition_levels": [{"charges": "0/-1", "above_valence_band_eV": 1.68, "below_conduction_band_eV": 4.83, "kind": "hole localised at the defect"}], "formation_energy_with_fermi_level_at_valence_band_top_eV": {"+1": 2.15, "0": 1.51, "-1": 3.2}, "formation_energy_with_fermi_level_in_mid_gap_eV": -0.06, "growth_for_these_energies": {"favours_the_defect": "most", "chemical_potentials_from_elements_at_0_K_eV": {"Al": -6.83, "Si": -7.37}, "in_equilibrium_with": ["O₂ gas at 1000 K and 1 bar", "solid Ca₂SiO₄ from the Materials Project", "solid Ca₃Al₂Si₃O₁₂ from the Materials Project", "solid Ba₃CaSi₂O₈ from Alexandria"]}, "unpaired_electrons": {"0": 1, "-1": 0}, "capture_of_a_carrier": {"charge_before": 0, "captures": "electron", "zero_phonon_line_eV": 4.83, "relaxation_energy_eV": 1.35, "mean_phonon_energy_meV": 58, "huang_rhys_factor": 23.1, "classical_barrier_to_nonradiative_capture_eV": 2.26, "emission_peak_if_radiative_eV": 3.48, "emission_width_at_300_K_eV": 0.73}}, "ground_state": {"method": "r²SCAN", "program": "our DFT code", "energy_above_hull_meV_per_atom": 0, "magnetic_order": "none"}, "notes_on_the_results": {"notes": ["Charges from +1 to −1 were calculated, in a supercell of 90 atoms whose images lie 10.5 Å apart. There, at one mean-value k-point, away from Γ, VASP relaxed 13 defect structures with PBEsol, and then, with r²SCAN, the best at each charge that the defect held. A relaxation stops, often at its first step in the second functional, once it is predicted to gain under 4 meV more in the first or 8 meV in the second, and that gain is counted. One that runs out of steps may have up to 50 meV left. The size correction (after Kumagai and Oba) uses a static permittivity of 8.8 to 12.1 by axis. Of three sites it is on the one that is lowest at a charge of −1, by 0.00 and 0.13 eV in PBEsol. Its other charges were started only there, and on another site its levels may differ.", "Aligned by the mean electrostatic potential, HSE06's valence-band top lies 0.81 eV below r²SCAN's, and its conduction-band bottom 0.24 eV above r²SCAN's, whose gap is 5.47 eV with the supercell's settings. Unless it is said below, a deep level stays put while those edges move, so its depth changes by that edge's shift.", "At the level (0/−1) the hole is localised on a pair of O that were 2.79 Å apart. Its energy is taken from the orbital that it empties, in the distorted cell with that orbital filled, since r²SCAN would spread it out, and moves with the valence-band top from r²SCAN to HSE06. It isn't known whether the defect can turn positive, since no starting structure put a second hole into the first one's distortion.", "At a charge of −1, it has 4 O at 1.72 to 1.80 Å, where Si had 4 O at 1.59 to 1.68 Å. At a charge of 0 the defect has the localised hole. It is shared by two O, which close from 2.79 to 2.52 Å and hold 52% and 39% of its orbital.", "At a charge of +1 it or the atoms near it can rearrange, but the best such structure that was found misses being stable by 0.64 eV where it comes nearest: it has 4 O at 1.69 to 1.77 Å, where Si had 4 O at 1.59 to 1.68 Å, and lies 0.3 Å off the site, and one O atom has moved 0.7 Å off its site, and two O have formed a bond of 1.57 Å.", "At a charge of 0 the defect can capture an electron from the conduction-band bottom, which frees 4.83 eV. The atoms then move, by 3.1 amu^½ Å in mass-weighted distance, and give 1.35 eV to phonons, so the emission peaks at 3.48 eV. Of that relaxation, 0.44 eV is the correction for the cell's size, mostly for the ions' polarisation beyond it. The motion and its forces are only those within the cell. By the forces that set off that motion, the phonons' mean energy is 58 meV, and so the Huang–Rhys factor is 23. That makes the band 0.66 eV wide at half its height in the cold, and 0.73 eV at 300 K. The two states' parabolas cross 2.3 eV up, which is the classical barrier to capture without light. Any error in HSE06's gap passes into these energies. Stiff modes rule the phonons' mean energy, so the Huang–Rhys factor is a lower bound. In our tests in GaN, this method's emission peaks were 0.15 to 0.9 eV too low.", "By this method a hole also traps itself in the perfect crystal, by 1.13 eV, so no more than the rest of its depth binds it to the defect.", "O₂ is taken as no richer than at 1000 K and 1 bar, and all else is at 0 K. With the Fermi level less than 3.31 eV below the conduction-band bottom its energy is below zero, so it would form until it had pushed the Fermi level back.", "Only the nearest neighbours are listed, so longer bonds may be left out. HSE06 often makes so wide a gap too narrow, by a few tenths of an eV or, in the widest, by over 2 eV, so levels may lie further from one edge or both than is given, and one just inside the true gap may be missed. The edges' error also passes into the formation energies of charged states, and of those with a shallow or localised carrier."]}, "run_times": {"this_property": ["Our DFT code, r²SCAN single point (30 atoms, 24 k-points): 13 s on 4 vCPUs (AMD EPYC).", "Our DFT code, HSE06 single point with band energies (30 atoms, 18 k-points, bands at 3 k-points): 3.0 min on 16 vCPUs (AMD EPYC).", "Our DFT code, r²SCAN single point with band energies (30 atoms, 60 k-points, bands at 4 k-points): 13 s on 16 vCPUs (AMD EPYC).", "Our DFT code, r²SCAN DFPT Γ-point phonons, permittivity and Born charges with their ground state (30 atoms, 24 k-points, further k-points of its own for the field's response): 80 s on 16 vCPUs (AMD EPYC).", "pydefect, finite-size charge corrections, 19 runs: 2 to 4 s each on 4 vCPUs, summing to 47 s.", "Its runs, timed or not, include those on the perfect crystal, and any on an element, but not those behind its hull of competing phases."]}}